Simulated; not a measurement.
{"formula": "Sr6YAl(BO3)6", "space_group": "R-3", "property": "phonon spectrum", "method": {"name": "harmonic phonons by finite displacements in r²SCAN", "program": "The DFT code for the forces and phonopy 4.13 for the interpolation, with our own scripts for the force constants and sums", "known_error": "In our tests of r²SCAN on insulators without moments, the highest optical frequency at Γ, without any longitudinal shift, was typically 1.3% from the measured one (91 crystals) and the entropy at 298 K 1.2% (62), with nine in ten within about 6 and 4%, but one soft polar mode was 30% too low."}, "notes": ["The force constants are from frozen waves at 4 distinct wavevectors, on a superlattice that is at least 15 Å across.", "The LO–TO splitting is from Born charges and ε∞ found by perturbation theory with r²SCAN.", "The optical frequencies at Γ are without the shift of the longitudinal modes.", "The sums over the modes are given whether or not the crystal survives to each temperature, and leave out anharmonicity and thermal expansion.", "An instability between the calculated wavevectors could be missed, as could a weak one to a uniform strain.", "The Debye temperature is that of a Debye spectrum with the same mean frequency, and can lie far from the usual one, which rests on the sound waves.", "The dispersion's lines are in the reciprocal axes of the conventional cell, and run from Γ up to the wave that doubles the primitive cell. A point with * is interpolated, which is least sure for the lowest branches, and can make a real mode imaginary. At ζ = 0 the longitudinal modes have their shift for that direction. Only the lowest and the highest modes are listed, and … stands for the rest.", "Wavevectors q are in the reciprocal axes of the conventional cell. After ≡ comes the shortest equivalent one.", "The remaining notes are on the crystal's structure and ground state.", "The gap in r²SCAN is typically 20 to 30% too narrow, by our tests."], "structure": {"cell": {"a": 12.164, "c": 9.089}, "sites": [["Sr", "18f", 0.042, 0.4725, 0.3045], ["Y", "3a", 0, 0, 0], ["Al", "3b", 0, 0, 0.5], ["B", "18f", 0.0573, 0.1901, 0.244], ["O", "18f", 0.0088, 0.2633, 0.195], ["O", "18f", 0.0312, 0.8701, 0.151], ["O", "18f", 0.0413, 0.1494, 0.3884]], "relaxed_in": "r²SCAN", "starting_structure": "a calculated one from the Materials Cloud three-dimensional crystals database, as copied in the data set Massive Atomic Diversity"}, "values": {"has_imaginary_modes": false, "highest_frequency_cm-1": 1375, "optical_frequencies_at_gamma_cm-1": [96, 101, 105, 105, 106, 106, 117, 118, 118, 125, 137, 137, 145, 162, 166, 166, 169, 174, 174, 181, 195, 195, 201, 201, 206, 206, 217, 218, 219, 219, 227, 227, 234, 234, 238, 247, 261, 261, 263, 263, 292, 301, 324, 324, 326, 326, 345, 346, 346, 346, 354, 354, 373, 400, 437, 443, 443, 587, 587, 589, 589, 596, 597, 608, 608, 608, 617, 628, 628, 748, 748, 754, 764, 764, 771, 930, 934, 934, 943, 943, 950, 1212, 1212, 1220, 1236, 1236, 1280, 1286, 1286, 1304, 1304, 1307, 1338], "highest_longitudinal_frequency_at_gamma_cm-1": 1355, "frequencies_at_zone_boundary_cm-1": {"q = (1/2, 0, 1/2)": [69, 75, 76, 86, 93, 96, 100, 110, 119, 120, 121, 124, 127, 130, 134, 149, 150, 153, 157, 161, 173, 175, 181, 186, 192, 198, 202, 205, 210, 214, 221, 223, 223, 223, 235, 236, 238, 244, 253, 259, 261, 269, 276, 288, 315, 321, 326, 327, 336, 342, 344, 347, 352, 358, 358, 395, 416, 441, 442, 452, 582, 586, 588, 593, 595, 601, 604, 609, 613, 626, 626, 629, 748, 751, 761, 765, 768, 770, 931, 931, 933, 944, 946, 949, 1216, 1220, 1235, 1240, 1259, 1274, 1274, 1289, 1297, 1315, 1327, 1367], "q = (0, 1/2, 1) ≡ (1/2, 1/2, 0)": [75, 79, 82, 85, 92, 94, 102, 107, 112, 116, 117, 124, 126, 134, 142, 146, 147, 149, 154, 169, 172, 176, 184, 185, 188, 189, 193, 201, 204, 205, 221, 224, 231, 233, 234, 243, 243, 252, 256, 258, 259, 271, 284, 293, 309, 318, 319, 331, 337, 339, 343, 354, 358, 361, 365, 366, 399, 436, 444, 468, 584, 589, 591, 594, 600, 601, 602, 608, 617, 618, 625, 627, 748, 750, 759, 766, 769, 777, 930, 933, 934, 944, 947, 949, 1213, 1216, 1217, 1237, 1248, 1272, 1286, 1292, 1295, 1317, 1325, 1370], "q = (0, 0, 3/2) ≡ (0, 1, 1/2)": [76, 76, 86, 87, 87, 96, 107, 109, 109, 115, 115, 125, 128, 128, 140, 140, 144, 158, 158, 159, 180, 180, 182, 185, 191, 197, 197, 199, 199, 217, 217, 217, 221, 226, 226, 241, 241, 251, 258, 258, 262, 276, 276, 282, 314, 314, 334, 335, 335, 343, 358, 358, 358, 358, 359, 365, 396, 448, 448, 451, 587, 587, 595, 595, 600, 602, 602, 603, 617, 621, 621, 629, 748, 748, 755, 771, 772, 772, 929, 929, 933, 947, 948, 948, 1220, 1220, 1234, 1234, 1236, 1254, 1289, 1289, 1298, 1324, 1324, 1368]}, "dispersion_cm-1": {"(ζ, 0, 0)": {"ζ = 0": [0, 0, 0, 96, 101, 105, 105, 106, 109, 117, 118, 121, 125, 137, 137, 145, 162, 166, 169, "…", 1286, 1286, 1304, 1307, 1338, 1349], "ζ = 3/4*": [70, 77, 88, 92, 94, 100, 102, 104, 110, 111, 115, 121, 128, 133, 137, "…", 1289, 1298, 1315, 1326, 1371], "ζ = 3/2": [75, 79, 82, 85, 92, 94, 102, 107, 112, 116, 117, 124, 126, 134, 142, "…", 1292, 1295, 1317, 1325, 1370]}, "(ζ, ζ, 0)": {"ζ = 0": [0, 0, 0, 96, 101, 105, 105, 106, 109, 117, 118, 121, 125, 137, 137, 145, 162, 166, 169, "…", 1286, 1286, 1304, 1307, 1338, 1349], "ζ = 1/3*": [57, 57, 88, 94, 97, 100, 102, 104, 110, 114, 121, 122, 125, 129, 136, "…", 1289, 1296, 1313, 1331, 1365], "ζ = 1/2": [75, 79, 82, 85, 92, 94, 102, 107, 112, 116, 117, 124, 126, 134, 142, "…", 1292, 1295, 1317, 1325, 1370]}, "(0, 0, ζ)": {"ζ = 0": [0, 0, 0, 96, 104, 105, 105, 106, 106, 117, 118, 118, 135, 137, 137, 145, 162, 166, 166, 169, 174, 174, 189, "…", 1286, 1286, 1287, 1304, 1304, 1338, 1355], "ζ = 3/4*": [79, 79, 88, 88, 94, 97, 98, 98, 102, 118, 121, 121, 134, 134, 141, 148, 148, 158, 163, 168, 170, 170, "…", 1280, 1280, 1286, 1301, 1316, 1316, 1375], "ζ = 3/2": [76, 76, 86, 87, 87, 96, 107, 109, 109, 115, 115, 125, 128, 128, 140, 140, 144, 158, 158, 159, 180, 180, 182, "…", 1254, 1289, 1289, 1298, 1324, 1324, 1368]}}, "density_of_states": {"bin_width_cm-1": 100, "percent_of_modes": [6, 22, 18, 13, 4, 5, 7, 6, 0, 6, 0, 0, 9, 3]}, "mean_frequency_cm-1": 483, "mean_frequency_by_element_cm-1": {"Sr": 138, "Y": 188, "Al": 406, "B": 904, "O": 478}, "debye_temperature_of_the_mean_frequency_K": 926, "widest_gap_cm-1": 261, "branch_groups": [{"branches": 60, "range_cm-1": [0, 475], "kinetic_energy_percent": {"O": 55, "Sr": 30}}, {"branches": 12, "range_cm-1": [582, 632], "kinetic_energy_percent": {"O": 89}}, {"branches": 6, "range_cm-1": [747, 777], "kinetic_energy_percent": {"B": 76, "O": 23}}, {"branches": 3, "range_cm-1": [929, 934], "kinetic_energy_percent": {"O": 99}}, {"branches": 3, "range_cm-1": [943, 951], "kinetic_energy_percent": {"O": 98}}, {"branches": 11, "range_cm-1": [1212, 1338], "kinetic_energy_percent": {"B": 73, "O": 26}}, {"branches": 1, "range_cm-1": [1349, 1375], "kinetic_energy_percent": {"B": 69, "O": 31}}], "zero_point_energy_meV_per_atom": 89.8, "vibrational_free_energy_meV_per_atom": {"50 K": 90, "100 K": 88, "200 K": 80, "298 K": 64, "600 K": -14, "1000 K": -170}, "vibrational_entropy_J_per_K_mol_atoms": {"50 K": 1.1, "100 K": 4.6, "200 K": 11.9, "298 K": 17.9, "600 K": 31.4, "1000 K": 42.9}, "isochoric_heat_capacity_J_per_K_mol_atoms": {"50 K": 2.8, "100 K": 7.6, "200 K": 13.4, "298 K": 16.7, "600 K": 21.5, "1000 K": 23.5}, "isochoric_specific_heat_at_298_K_J_per_g_K": 0.537, "mean_on_site_force_constant_N_per_m": {"Sr": 119, "Y": 246, "Al": 293, "B": 623, "O": 309}, "rms_displacement_along_one_axis_at_298_K_Å": {"Sr": 0.083, "Y": 0.072, "Al": 0.068, "B": 0.075, "O": 0.088}, "rms_displacement_along_one_axis_at_0_K_Å": {"Sr": 0.04, "Y": 0.036, "Al": 0.044, "B": 0.052, "O": 0.058}, "rms_displacement_by_axis_at_298_K_Å": {"Sr": {"c": 0.084, "perpendicular to c": 0.083}, "Y": {"c": 0.067, "perpendicular to c": 0.074}, "Al": {"c": 0.064, "perpendicular to c": 0.07}, "B": {"c": 0.072, "perpendicular to c": 0.077}, "O": {"c": 0.083, "perpendicular to c": 0.091}}}, "ground_state": {"method": "r²SCAN", "program": "dft", "energy_above_hull_meV_per_atom": 0, "magnetic_order": "none"}, "notes_on_the_results": {"notes": ["The zone's boundary is listed only where a wave doubles the cell. The softest mode there has 75% of its kinetic energy on Sr and 19% on O. Sr moves furthest."]}, "run_times": {"this_property": ["r²SCAN single point (32 atoms, 32 k-points): 21 s on 4 vCPUs (AMD EPYC).", "r²SCAN single point, 149 runs: from 8 s (32 atoms, 32 k-points) to 98 s (64 atoms, 16 k-points) on 16 vCPUs (AMD EPYC), summing to 61 min.", "r²SCAN DFPT permittivity and Born charges with their ground state (32 atoms, 3×3×3 k-mesh, further k-points of its own for the field's response): 17 s on 16 vCPUs (AMD EPYC).", "phonopy, phonon spectrum and thermal properties from given force constants (32 atoms): 18 s on 4 vCPUs (Intel Xeon).", "phonopy, phonon density of states from given force constants (32 atoms): 4 s on 4 vCPUs (Intel Xeon).", "phonopy, phonon dispersion from given force constants (32 atoms): 2 s on 4 vCPUs (Intel Xeon).", "Together these used 16 vCPU-hours."]}}